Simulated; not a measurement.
{"formula": "Ba6PtCuAu2", "space_group": "R3", "property": "relaxed structure and formation energy", "method": {"name": "r²SCAN", "program": "our DFT code", "known_error": "On alloys and other crystals with few anions or none in our tests, it missed measured formation enthalpies by 0.05 eV per atom and volumes by 1.5% on average. Its competing phases and elements may have used any of our builds. Put on one zero, their energies agreed within 0.13 meV per atom in nine of ten, but about one magnetic run in fifty ended in another state."}, "notes": ["A learned potential took the relaxation's first steps, and DFT finished it. No distortion of lower symmetry was looked for, except any that an order of spins or orbitals brings, so the crystal may be unstable against one.", "The values with spin–orbit coupling rest on a further run, with no atom moved. All the others leave it out. In our tests on six compounds, our DFT code and VASP differed by 0.01 eV per atom on average in the coupling's effect on the formation energy.", "The hull is built from a list of measured and predicted phases of these elements, in the same method. Most of those were relaxed by a learned potential and then loosely by DFT, which in a few left the potential's cell as it was.", "In our tests the cohesive energies of 22 transition metals missed by 0.4 eV per atom on average, and a compound carries its elements' errors in proportion.", "The states at the Fermi level are averaged over about 0.1 eV.", "A label such as Ba1 counts that element's sites, in the structure's order.", "The formation energy is relative to bcc Ba, fcc Pt, fcc Cu and fcc Au.", "Our list of phases has no other structure of this formula, so none was compared."], "values": {"formation_energy_eV_per_atom": -0.5, "energy_above_hull_meV_per_atom": 61, "cohesive_energy_eV_per_atom": 3.36, "band_gap_eV": 0.0, "states_at_fermi_level_per_eV_per_atom": 0.63, "unenhanced_sommerfeld_coefficient_mJ_per_K2_per_mol_of_atoms": 1.49, "density_g_per_cm3": 5.76, "volume_Å3_per_atom": 42.59, "magnetic_order": "none", "formation_energy_with_spin_orbit_eV_per_atom": -0.48, "band_gap_with_spin_orbit_eV": 0.0, "states_at_fermi_level_with_spin_orbit_per_eV_per_atom": 0.65, "dimensions_of_bonding": 3, "is_polar": true, "nearest_neighbours_Å": {"Ba–Pt": 3.15, "Ba–Au": 3.29, "Ba–Cu": 3.32}, "neighbours": {"Ba1": "1 Pt at 3.15 Å, 2 Au at 3.29 and 3.30 Å and 1 Cu at 3.32 Å", "Ba2": "1 Pt at 3.17 Å, 2 Au at 3.30 and 3.31 Å and 1 Cu at 3.32 Å", "Pt": "6 Ba (3 at 3.15 and 3 at 3.17 Å) [octahedron]", "Cu": "6 Ba at 3.32 Å [octahedron]", "Au1": "6 Ba (3 at 3.30 and 3 at 3.31 Å) [octahedron, angles 83 to 95°]", "Au2": "6 Ba (3 at 3.29 and 3 at 3.30 Å) [octahedron, angles 85 to 95°]"}, "shortest_distances_of_other_pairs_Å": {"Cu–Au": 3.96}, "lowest_mixture_of_other_formulas": [{"formula": "Ba3Au2", "space_group": "R-3", "share_of_atoms": 0.462, "formation_energy_eV_per_atom": -0.657, "structure_is_from": "the Materials Project"}, {"formula": "Ba3Pt", "space_group": "R-3", "share_of_atoms": 0.4, "formation_energy_eV_per_atom": -0.579, "structure_is_from": "our own calculations"}, {"formula": "BaCu13", "space_group": "Fm-3c", "share_of_atoms": 0.108, "formation_energy_eV_per_atom": -0.011, "structure_is_from": "the Materials Project"}, {"formula": "BaAu", "space_group": "Pnma", "share_of_atoms": 0.031, "formation_energy_eV_per_atom": -0.789, "structure_is_from": "the Materials Project"}], "energy_above_that_mixture_meV_per_atom": 61}, "structure": {"cell": {"a": 8.078, "c": 22.607}, "sites": [["Ba", "9b", 0.0025, 0.3503, 0], ["Ba", "9b", 0.0243, 0.6727, 0.8374], ["Pt", "3a", 0, 0, 0.2558], ["Cu", "3a", 0, 0, 0.755], ["Au", "3a", 0, 0, 0.0759], ["Au", "3a", 0, 0, 0.5801]], "relaxed_in": "r²SCAN", "before_relaxation": {"source": "a calculated one from the Alexandria database", "space_group": "R3", "cell": {"a": 8.161, "c": 22.76}, "sites": [["Ba", "9b", 0.0031, 0.3501, 0], ["Ba", "9b", 0.0233, 0.6728, 0.8373], ["Pt", "3a", 0, 0, 0.2553], ["Cu", "3a", 0, 0, 0.7549], ["Au", "3a", 0, 0, 0.076], ["Au", "3a", 0, 0, 0.5803]]}}, "notes_on_the_results": {"notes": ["No lower state came from starting with parallel spins."]}, "run_times": {"relaxation_and_ground_state": ["The learned potential PET-MAD, first guess at the structure, which DFT may not use (10 atoms): 13 s on 4 vCPUs (AMD EPYC).", "Our DFT code, r²SCAN single point, 2 runs (10 atoms): 13 s (98 k-points, light settings) and 28 s (25 k-points, spin-polarised) on 4 vCPUs (AMD EPYC).", "Our DFT code, r²SCAN single point, 2 runs (10 atoms, 98 k-points, spin-polarised, light settings): 11 to 14 s each on 16 vCPUs (AMD EPYC).", "Our DFT code, r²SCAN relaxation, 2 runs (10 atoms): 20 s (100 k-points, 6 steps) and 24 s (6×6×6 k-mesh, 4 steps) on 16 vCPUs (AMD EPYC).", "Our DFT code, r²SCAN single point with band energies (10 atoms, 100 k-points, bands at 90 k-points): 25 s on 16 vCPUs (AMD EPYC).", "Our DFT code, r²SCAN single point with density of states (10 atoms, 4×4×4 k-mesh, 8×8×8 k-mesh for the density of states): 19 s on 16 vCPUs (AMD EPYC).", "Our DFT code, r²SCAN+SOC single point with density of states (10 atoms, 4×4×4 k-mesh, 8×8×8 k-mesh for the density of states): 69 s on 16 vCPUs (AMD EPYC).", "Together these used 52 vCPU-minutes."]}}